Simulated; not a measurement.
{"formula": "C5H7N3O2S", "space_group": "P2_1/c", "property": "effective masses", "method": {"name": "r²SCAN+rVV10 without spin–orbit coupling or phonons, as the bare bands' conductivity masses, averaged over each edge's carriers at 300 K", "program": "The DFT code and BoltzTraP2 26.3.1"}, "notes": ["A carrier's mass is the harmonic mean over directions.", "The distance to the next band is the least at one k-point, among the states within 0.1 eV of the edge.", "A density-of-states mass gives the effective density of states at 300 K, and can lie under the conductivity mass where a band isn't parabolic.", "The remaining notes are on the crystal's structure and ground state.", "In a crystal of molecules, the gap in r²SCAN+rVV10 was typically 35 to 45% narrower than by G₀W₀ in our tests."], "structure": {"cell": {"a": 5.137, "b": 8.934, "c": 15.578, "beta": 100.07}, "sites": [["C", "4e", -0.0052, 0.1589, 0.1923], ["C", "4e", 0.1306, 0.7384, 0.5999], ["C", "4e", 0.1606, 0.611, 0.2383], ["C", "4e", 0.1755, 0.0861, 0.3968], ["C", "4e", 0.3588, 0.6392, 0.6278], ["H", "4e", 0.0416, 0.6512, 0.4325], ["H", "4e", 0.1813, 0.4891, 0.24], ["H", "4e", 0.3263, 0.5698, 0.6827], ["H", "4e", 0.346, 0.1282, 0.5281], ["H", "4e", 0.3588, 0.6589, 0.254], ["H", "4e", 0.3889, 0.5676, 0.5739], ["H", "4e", 0.5376, 0.704, 0.6507], ["O", "4e", 0.1172, 0.6028, 0.3836], ["O", "4e", 0.1926, 0.236, 0.2045], ["N", "4e", 0.0185, 0.2376, 0.9773], ["N", "4e", 0.0414, 0.6553, 0.1513], ["N", "4e", 0.2044, 0.1544, 0.4745], ["S", "4e", 0.3615, 0.5477, 0.8626]], "relaxed_in": "r²SCAN+rVV10", "starting_structure": "a measured one from the Crystallography Open Database"}, "values": {"electron_mass_mₑ": 7.5, "electron_masses_by_direction_mₑ": {"at 2° from a": 4.9, "at 2° from the normal to the ab plane": 9.5, "along b": 11}, "electron_density_of_states_mass_mₑ": 6.1, "effective_density_of_conduction_states_at_300_K_per_cm3": 3.8e+20, "conduction_bottom_at": "Γ", "distance_to_the_next_conduction_band_eV": 0.0, "hole_mass_mₑ": 6.3, "hole_masses_by_direction_mₑ": {"at 12° from the normal to the ab plane": 4.8, "along b": 7.4, "at 12° from a": 7.5}, "hole_density_of_states_mass_mₑ": 4.6, "effective_density_of_valence_states_at_300_K_per_cm3": 2.5e+20, "valence_top_at": "Γ", "distance_to_the_next_valence_band_eV": 0.0}, "ground_state": {"method": "r²SCAN+rVV10", "program": "dft", "energy_above_hull_meV_per_atom": 177, "magnetic_order": "none"}, "notes_on_the_results": {"notes": ["The remaining notes are on the crystal's structure and ground state.", "Its volume ends 7% smaller than in the measured structure from which it began. The calculation leaves out thermal and zero-point expansion."], "on_the_method": {"known_error": "We have no test on crystals of molecules or on bands as narrow as its electrons' and holes', whose masses depend strongly on the functional, and whose real carriers often hop as small polarons."}}, "run_times": {"this_property": ["r²SCAN+rVV10 single point with band energies, 5 runs (72 atoms, 16 k-points): from 11 s (bands at 28 k-points) to 80 s (bands at 320 k-points) on 16 vCPUs, summing to 3.6 min.", "BoltzTraP2, band interpolation and Boltzmann transport (72 atoms, 12 bands, 264 irreducible k-points): 3 s on 4 vCPUs (AMD EPYC).", "Together these used 57 vCPU-minutes."]}}